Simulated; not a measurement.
{"formula": "WMoTe2Se2", "space_group": "P-6m2", "property": "point defect", "of": {"defect": "Nb on W's site"}, "method": {"name": "DD-RSH-CAM supercell at one k-point, with the atoms held where r²SCAN+rVV10 left them after a search in PBEsol, and corrected for its size", "program": "VASP 6.6.1, with our DFT code for the band gap and the permittivities, and pydefect 0.10.1 for the correction", "known_error": "Four deep acceptors' levels were 0.4 to 1.2 eV deeper than measured."}, "notes": ["Charges from +1 to −1 were calculated, in a supercell of 54 atoms whose images lie 10.2 Å apart. There, at one mean-value k-point, away from Γ, VASP relaxed nine defect structures with PBEsol, and then, with r²SCAN+rVV10, the best at each charge that the defect held. A relaxation stops, often at its first step in the second functional, once it is predicted to gain under 4 meV more in the first or 8 meV in the second, and that gain is counted. One that runs out of steps may have up to 50 meV left. The size correction (after Kumagai and Oba) uses a static permittivity of 7.5 to 18.2 by axis.", "Where Nb has a partly filled d or f shell, its levels are less sure, since its structures and spins come from semilocal functionals, and a hybrid too can misplace such a shell.", "Each charge's spin was chosen at a k-point that splits degenerate levels, and in PBEsol unless another came close there, so a higher one may be the true one. Only the nearest neighbours are listed, so longer bonds may be left out.", "A shallow level's depth isn't the hybrid's own, since the model takes its mass and permittivity from the study in r²SCAN.", "The remaining notes are on the crystal's structure and ground state.", "Without spin–orbit coupling, a narrow gap in r²SCAN+rVV10 of a compound of Sb, Te, Hg or Tl can be too wide as well as too narrow.", "With spin–orbit coupling a gap in r²SCAN+rVV10 is usually too narrow, so it needn't be nearer the real one than the gap without."], "caution": "Some of these results are doubtful; see the notes after them.", "structure": {"cell": {"a": 3.412, "c": 13.708}, "sites": [["W", "1a", 0, 0, 0], ["Mo", "1d", "1/3", "2/3", 0.5], ["Te", "2g", 0, 0, 0.3655], ["Se", "2h", "1/3", "2/3", 0.1187]], "relaxed_in": "r²SCAN+rVV10", "starting_structure": "a calculated one from the Alexandria database"}, "values": {"host_band_gap_eV": 1.04, "stable_charges": [0, -1], "transition_levels": [{"charges": "0/-1", "above_valence_band_eV": 0.07, "below_conduction_band_eV": 0.97, "kind": "shallow acceptor"}]}, "ground_state": {"method": "r²SCAN+rVV10", "program": "our DFT code", "energy_above_hull_meV_per_atom": 35, "magnetic_order": "none"}, "notes_on_the_results": {"notes": ["VASP then ran DD-RSH-CAM on two of the defect's structures and on the perfect cell, with the atoms held. Those are the states that were stable in r²SCAN or might become so, with any other spin that lay lowest in PBEsol but that neither of the two could hold, and the hybrid hasn't tested any other charge. The valence-band top is the perfect cell's highest level, moved by r²SCAN's step from its k-point to the true top, and the gap of 1.0 eV is DD-RSH-CAM's by our DFT code. These values leave out spin–orbit coupling, which narrows the ground state's gap by 0.13 eV. DD-RSH-CAM's share of exact exchange falls from 100% at short range to 7% at long range, which is the inverse of the crystal's electronic permittivity, and is half way between at 0.4 Å. Where a band edge is made of d levels whose shell isn't full, DD-RSH-CAM's gap can be far too wide: by 1 to 3 eV in the monoxides from MnO to NiO (Liu et al., 2020, J. Phys.: Condens. Matter 32, 015502). In our tests it is 0.7 eV too wide in TiO₂, whose shell is empty, and in LiCoO₂, whose cobalt has no moment, it is 6.5 eV where HSE06 gives 4.2.", "As the Fermi level rises through the gap, the defect's charge goes from 0 to −1. (0/−1) is shallow: no deeper state of its hole was found, and a hydrogen-like model with a calculated band mass of 1 free-electron masses binds it by roughly 0.074 eV. No positive state was found to be stable in the gap.", "Counting from the valence-band top, the study from r²SCAN+rVV10's energies, in HSE06's gap of 1.1 eV, has (0/−1) shallow, about 0.074 eV from the valence-band top by a hydrogen-like model.", "At a charge of −1, it has 6 Se at 2.60 Å, where W had 6 Se at 2.56 Å.", "In DD-RSH-CAM some of the charge is in a band at a charge of 0, so that state is left out.", "These further numbers aren't settled. A state at a charge of 0 isn't counted, since some of the charge is in a band. If it is counted, then by DD-RSH-CAM's own states, at 0 and −1, (0/−1) lies 0.20 eV above the valence-band top. The energy of so spread a hole depends on the cell. At its one k-point, the perfect crystal's highest filled level lies 0.12 eV below the valence-band top, and the hole gains up to 0.13 eV by exchange with itself."]}, "run_times": {"this_property": ["Our DFT code, r²SCAN DFPT permittivity and Born charges with their ground state (6 atoms, 363 k-points, further k-points of its own for the field's response): 20 s on 16 vCPUs (AMD EPYC).", "Our DFT code, RPA@r²SCAN dielectric matrix at one q-point with its ground state (6 atoms, 9 k-points, 1,240 empty bands, 150 eV screening cutoff): 28 s on 16 vCPUs (AMD EPYC).", "Our DFT code, DD-RSH-CAM single point, 2 runs (6 atoms, 128 k-points): 30 to 31 s each on 16 vCPUs (AMD EPYC).", "Our DFT code, DD-RSH-CAM's screened stand-in single point with band energies (6 atoms, 128 k-points, bands at 3 k-points): 47 s on 16 vCPUs (AMD EPYC).", "Our DFT code, r²SCAN single point, 2 runs (6 atoms): 8 s (98 k-points) and 11 s (363 k-points) on 4 vCPUs (AMD EPYC).", "Our DFT code, r²SCAN single point with band energies, 2 runs (6 atoms, 243 k-points): 10 s (bands at 18 k-points) and 21 s (bands at 98 k-points) on 4 vCPUs (AMD EPYC).", "Our DFT code, HSE06 single point with band energies (6 atoms, 128 k-points, bands at 3 k-points): 1.7 min on 16 vCPUs (Intel Xeon).", "Our DFT code, HSE06 single point (6 atoms, 128 k-points): 29 s on 16 vCPUs (AMD EPYC).", "Our DFT code, r²SCAN single point with band energies (6 atoms, 243 k-points, bands at 4 k-points): 10 s on 4 vCPUs (Intel Xeon).", "Our DFT code, r²SCAN DFPT Γ-point phonons, permittivity and Born charges with their ground state (6 atoms, 363 k-points, further k-points of its own for the field's response): 38 s on 16 vCPUs (AMD EPYC).", "pydefect, finite-size charge corrections, 9 runs: 3 to 4 s each on 4 vCPUs (AMD EPYC), summing to 28 s.", "Its runs, timed or not, include those on the perfect crystal, and the semilocal search for the defect's structures."]}}